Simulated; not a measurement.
{"formula": "TlNiO3", "space_group": "Pnma", "property": "surface energy and work function", "of": {"face": "(1 2 1)", "termination": "O, with 3 O at 0.16 Å beneath it as cut"}, "method": {"name": "r²SCAN on a slab", "program": "dft", "known_error": "In our r²SCAN tests on four faces of Fe and Ni, work functions were 0.25 to 1.0 eV too low, and Fe's mean surface energy matched measurement; other magnets' are untested."}, "notes": ["The slab was started in the crystal's magnetic order, and no other was tried at the face.", "The surface stress is rough: in our test on one face of a metal, it went from 0.8 to 1.9 N/m with the mesh and the thickness.", "The moments are sizes, for each element's outermost atoms, however deep those lie. Each is within a sphere whose radius is about 0.4 of its atom's shortest bond, so a change in that bond at the face changes the value by that alone.", "The slab's atoms weren't shaken in DFT, so any distortion that orders the orbitals at the face may have been missed. In our tests with a U on six faces whose ions have a choice of orbitals, shaking lowered two surface energies, by 12 and 23%.", "The slab is bare and stoichiometric. A learned potential (PET-OMat) chose its cut and starting positions, from which r²SCAN relaxed it. A reconstruction may have been missed, and no other thickness was tried.", "The values leave out spin–orbit coupling.", "The remaining notes are on the crystal's structure and ground state.", "The measured crystal that matches it was made under high pressure, and may be only metastable at normal pressure.", "Without a U, r²SCAN can turn an insulating oxide or halide with moments into a metal.", "r²SCAN can give a metal moments that are too large, or that the real one lacks, and can choose the wrong order."], "caution": "Some of these results are doubtful; see the notes after them.", "structure": {"cell": {"a": 5.35, "b": 7.572, "c": 5.236}, "sites": [["Tl", "4c", 0.0476, 0.25, 0.4849], ["Ni", "4a", 0, 0, 0], ["O", "4c", 0.4591, 0.25, 0.6023], ["O", "8d", 0.2076, 0.5559, 0.7048]], "relaxed_in": "r²SCAN", "starting_structure": "a measured one from the Crystallography Open Database", "slab": {"atoms": 80, "thickness_A": 10.6, "surface_cell": {"a": 7.49, "b": 10.65, "gamma": 90.9}}}, "values": {"surface_energy_J_per_m2": 0.96, "work_function_eV": 6.04, "tensile_surface_stress_averaged_over_directions_N_per_m": 2.4, "outer_atoms_move_out_from_slab_middle_A": {"O": -0.18}, "moment_within_spheres_of_topmost_atoms_μB": {"Ni": 0.85}, "their_moment_within_spheres_in_the_crystal_μB": {"Ni": 0.97}}, "ground_state": {"method": "r²SCAN", "program": "dft", "energy_above_hull_meV_per_atom": 33, "magnetic_order": "ferromagnetic"}, "notes_on_the_results": {"notes": ["The cut breaks 10.0 Ni–O (1.94 to 1.98 Å) and 7.5 Tl–O (2.24 to 2.45 Å) bonds per nm², besides 7.5 Tl–O (2.72 Å) contacts, for the two new faces together.", "In r²SCAN+U (U = 2.4 eV on Ni) the crystal is a metal. Here it's relaxed and cut without the U, which our slabs keep only for closed shells, or for magnets with a clear gap. The slab's d or f electrons may still have settled in other orbitals than the crystal's, which isn't checked directly."]}, "run_times": {"this_property": ["The learned potential PET-OMat, first guess at the structure, which DFT may not use (20 atoms): 8 s on 4 vCPUs (AMD EPYC).", "The learned potential PET-OMat, screening and relaxations of candidate slabs, 4 runs: from 98 s (at most 96 atoms, 1 face) to 3.8 min (at most 96 atoms, 10 faces) on 16 vCPUs (AMD EPYC), summing to 9.7 min.", "r²SCAN relaxation in a fixed cell, 3 runs (spin-polarised, cell with vacuum): from 76 s (40 atoms, 35 k-points, 6 steps) to 5.4 min (80 atoms, 20 k-points, 8 steps) on 16 vCPUs (AMD EPYC), summing to 8.6 min.", "r²SCAN single point, 6 runs (spin-polarised): from 45 s (20 atoms, 1,089 k-points) to 5.0 min (80 atoms, 48 k-points, cell with vacuum) on 16 vCPUs, summing to 15 min.", "Together these used 9.0 vCPU-hours.", "These runs were for 3 cuts of its faces together."]}}